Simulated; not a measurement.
{"material": "Sr₀.₅Pb₀.₅TiO₃/SrZr₀.₅Sn₀.₅O₃ on KTa₀.₅Nb₀.₅O₃(001)", "family": "junctions of perovskite oxides", "design": {"substrate": "KTa0.5Nb0.5O3", "face": "001", "first": "Sr0.5Pb0.5TiO3", "second": "SrZr0.5Sn0.5O3"}, "junction": "Sr₀.₅Pb₀.₅TiO₃/SrZr₀.₅Sn₀.₅O₃ on KTa₀.₅Nb₀.₅O₃(001)", "structure": "perovskite", "substrate": "KTa₀.₅Nb₀.₅O₃", "face": "(001)", "method": {"program": "dft", "version": "0.2.0 for most permittivities and relaxations of superlattices", "settings": "PAW at 520 eV. Each layer is relaxed in r²SCAN as a strained bulk crystal. Its band edges are those of a dielectric-dependent hybrid, which is PBE0 with its share of exact exchange set once to the inverse of the layer's electronic permittivity in r²SCAN. r²SCAN adds the shifts from a finer k-mesh and from spin–orbit coupling. The potentials at the atoms of an r²SCAN superlattice line up the two layers, whose middles are held while the interfaces relax, and the barriers are the mean of its two interfaces'."}, "check_against_measurements": {"summary": "The barrier for holes was compared with five measured junctions (Schafranek et al., 2011; Treske et al., 2015; Baniecki et al., 2017; Kim et al., 2019; Hoffmann et al., 2026), which are too few for a verdict. Two of the five are photoemission values that their authors think 0.3 and 0.4 eV too small, and two more junctions were left out since laboratories disagree. Its mean error was 0.58 eV in a value, more than the measured values' mean size of 0.34 eV, and 0.43 eV in a change between two junctions, which beats predicting no change (0.73 eV) only through one of the five. Two barriers calculated as 1.1 eV were measured as 0.16 and 0.30 eV, and one calculated as −0.54 eV as 0.15 eV. HSE06, which hadn't been chosen beforehand, did better on the same five, with 0.37 eV in a value and 0.16 eV in a change. The barrier for electrons did worse than predicting no change, with a mean error of 1.2 eV on six junctions, whose values were derived from valence offsets and gaps, or from tunnelling fits that their authors call underestimates (Kim et al., 2017 and 2019; Cho et al., 2021). Alloys and the gaps are unchecked.", "properties": {"barrier for holes": {"bar": "missed, with too few cases, an error in a change of 0.43 eV, against a bar of 0.35 and 0.73 for predicting no change, and an error in a value of 0.58 eV, against a bar of 0.17", "least_change_taken_as_resolved": "0.75 eV"}}, "failed": {"barrier for electrons": "an error in a change of 0.83 eV, against a bar of 0.13 and 0.27 for predicting no change"}}, "warnings": "An alloy is one small ordered cell, the interfaces are undoped, and the atoms don't vibrate. Whether a layer could be grown, or would relax its strain, separate or take another structure, is untested. Each bulk layer keeps a centre of inversion, so a ferroelectric is calculated unpolarised. The superlattice's free planes can polarise. In five junctions with a titanate, barring their moves in the plane changed the r²SCAN line-up by up to 0.05 eV. Relaxed in the DFT code's r²SCAN, eleven alloys' lattice constants lay from 0.1% below to 0.8% above the interpolated ones, so an alloy's strains can be out by that much. Two B cations in equal amounts are in rock-salt order, whose gap may be far from a random alloy's. The layers share an AO plane at one interface and a BO₂ plane at the other, and the barriers are the mean of the two. Those planes leave no charge even where the cations' valences differ, so any electron gas is left out.", "definitions": "The barrier for electrons is the second layer's conduction edge less the first's, and that for holes is the first's valence edge less the second's. Of the four methods, the last is the result, and the only one that the check against measurements speaks of. The substrate only sets the lattice in the plane. Strain is positive under tension, against a lattice that in an alloy is interpolated linearly between calculated ones.", "barriers_from_the_first_layer_into_the_second_eV": {"r²SCAN": {"electrons": 2.29, "holes": 0.8}, "HSE06": {"electrons": 2.174, "holes": 1.15}, "dielectric-dependent hybrid": {"electrons": 2.519, "holes": 1.611}, "that hybrid with spin–orbit coupling": {"electrons": 2.541, "holes": 1.621}}, "calculated_alignment": "straddling (type I)", "layers": [{"material": "Sr₀.₅Pb₀.₅TiO₃", "is_an_ordered_model_of_an_alloy": true, "strains_along_the_cell_vectors_in_the_plane_percent": [1.86, 1.86], "principal_strains_in_the_plane_percent": [1.86, 1.86], "strain_along_the_growth_percent": -1.31, "mean_bonds_A": {"Ti–O": 1.98}, "mean_B_O_B_angles_degrees": {"in the plane": 173.8, "across the plane": 171.4}, "electronic_permittivity_r2scan": 6.56, "share_of_exact_exchange": 0.152, "orbitals_of_the_edges_r2scan": {"valence": {"O 2p": 0.749, "Pb 6s": 0.247}, "conduction": {"O 2p": 0.006, "Ti 3d": 0.993}}, "gap_eV": {"r²SCAN": 1.863, "HSE06": 2.689, "dielectric-dependent hybrid": 2.648, "that hybrid with spin–orbit coupling": 2.62}, "structure_before_relaxing_A": {"symbols": ["O", "O", "O", "O", "O", "O", "O", "O", "O", "O", "O", "O", "Ti", "Ti", "Ti", "Ti", "Sr", "Pb", "Sr", "Pb"], "cell": [[5.647, 0.0, 0.0], [0.0, 5.647, 0.0], [0.0, 0.0, 7.753884]], "positions": [[1.270575, 1.552925, -0.193857], [4.094075, 1.270575, 0.193857], [1.552925, 4.376425, -0.193857], [4.376425, 4.094075, 0.193857], [0.282336, 0.0, 1.938471], [2.541164, 2.8235, 1.938471], [1.270575, 1.552925, 4.070799], [4.094075, 1.270575, 3.683085], [1.552925, 4.376425, 4.070799], [4.376425, 4.094075, 3.683085], [-0.282336, 0.0, 5.815413], [3.105836, 2.8235, 5.815413], [0.0, 0.0, 0.0], [2.8235, 2.8235, 0.0], [0.0, 0.0, 3.876942], [2.8235, 2.8235, 3.876942], [2.8235, 0.0, 1.938471], [0.0, 2.8235, 1.938471], [2.8235, 0.0, 5.815413], [0.0, 2.8235, 5.815413]]}, "structure_after_relaxing_A": {"symbols": ["O", "O", "O", "O", "O", "O", "O", "O", "O", "O", "O", "O", "Ti", "Ti", "Ti", "Ti", "Sr", "Pb", "Sr", "Pb"], "cell": [[5.647, 0.0, 0.0], [0.0, 5.647, 0.0], [0.0, 0.0, 7.73768]], "positions": [[1.425708, 1.397752, 7.625002], [4.217748, 1.394196, 0.100249], [1.429252, 4.252804, 7.637431], [4.221292, 4.249248, 0.112678], [0.152898, 0.008282, 1.93442], [2.685787, 2.814445, 1.93442], [1.425708, 1.397752, 3.981518], [4.217748, 1.394196, 3.768591], [1.429252, 4.252804, 3.969089], [4.221292, 4.249248, 3.756162], [5.494102, -0.008282, 5.80326], [2.961213, 2.832555, 5.80326], [0.0, 0.0, 0.0], [2.8235, 2.8235, 0.0], [0.0, 0.0, 3.86884], [2.8235, 2.8235, 3.86884], [2.80953, 0.000992, 1.93442], [-0.038813, 2.825073, 1.93442], [2.83747, -0.000992, 5.80326], [0.038813, 2.821927, 5.80326]]}}, {"material": "SrZr₀.₅Sn₀.₅O₃", "is_an_ordered_model_of_an_alloy": true, "strains_along_the_cell_vectors_in_the_plane_percent": [-2.1, -2.1], "principal_strains_in_the_plane_percent": [-2.1, -2.1], "strain_along_the_growth_percent": 2.22, "mean_bonds_A": {"Zr–O": 2.074, "Sn–O": 2.046}, "mean_B_O_B_angles_degrees": {"in the plane": 154.7, "across the plane": 172.8}, "electronic_permittivity_r2scan": 4.0, "share_of_exact_exchange": 0.25, "orbitals_of_the_edges_r2scan": {"valence": {"O 2p": 0.997}, "conduction": {"O 2s": 0.117, "O 2p": 0.094, "Zr 5s": 0.014, "Zr 4d": 0.463, "Sn 5s": 0.31}}, "gap_eV": {"r²SCAN": 4.953, "HSE06": 6.012, "dielectric-dependent hybrid": 6.779, "that hybrid with spin–orbit coupling": 6.782}, "structure_before_relaxing_A": {"symbols": ["O", "O", "O", "O", "O", "O", "O", "O", "O", "O", "O", "O", "Zr", "Sn", "Sn", "Zr", "Sr", "Sr", "Sr", "Sr"], "cell": [[5.647, 0.0, 0.0], [0.0, 5.647, 0.0], [0.0, 0.0, 8.261425]], "positions": [[1.270575, 1.552925, -0.20654], [4.094075, 1.270575, 0.20654], [1.552925, 4.376425, -0.20654], [4.376425, 4.094075, 0.20654], [0.282344, 0.0, 2.065356], [2.541156, 2.8235, 2.065356], [1.552925, 1.270575, 4.337253], [4.376425, 1.552925, 3.924172], [1.270575, 4.094075, 4.337253], [4.094075, 4.376425, 3.924172], [-0.282344, 0.0, 6.196068], [3.105844, 2.8235, 6.196068], [0.0, 0.0, 0.0], [2.8235, 2.8235, 0.0], [0.0, 0.0, 4.130712], [2.8235, 2.8235, 4.130712], [2.8235, 0.0, 2.065356], [0.0, 2.8235, 2.065356], [2.8235, 0.0, 6.196068], [0.0, 2.8235, 6.196068]]}, "structure_after_relaxing_A": {"symbols": ["O", "O", "O", "O", "O", "O", "O", "O", "O", "O", "O", "O", "Zr", "Sn", "Sn", "Zr", "Sr", "Sr", "Sr", "Sr"], "cell": [[5.647, 0.0, 0.0], [0.0, 5.647, 0.0], [-0.013089, -0.023288, 8.338178]], "positions": [[1.0967, 1.713337, 8.334971], [3.913665, 1.112749, 0.117447], [1.720246, 4.510963, 8.22073], [4.537211, 3.910375, 0.003207], [0.089769, -0.098383, 2.094985], [2.727187, 2.910239, 2.074104], [1.707167, 1.075231, 4.172296], [4.550291, 1.699107, 4.051642], [1.083621, 3.924605, 4.286536], [3.926745, 4.548481, 4.165882], [5.544142, 0.075095, 6.243193], [2.906725, 2.713473, 6.264073], [-0.0, -0.0, 0.0], [2.8235, 2.8235, -0.0], [-0.006544, -0.011644, 4.169089], [2.816956, 2.811856, 4.169089], [2.80495, -0.025144, 2.090837], [0.012006, 2.837, 2.078252], [2.828961, 0.001856, 6.247341], [-0.025095, 2.786712, 6.259926]]}}], "superlattice": {"thicknesses_A": {"Sr₀.₅Pb₀.₅TiO₃": 21.3, "SrZr₀.₅Sn₀.₅O₃": 27.1}, "atoms_held": [1, 3, 6, 8, 11, 14, 17, 20, 23, 26, 29, 31, 34, 36, 39, 42, 45, 48, 51, 53, 56, 59, 63, 66, 70, 73, 76, 79, 82, 85, 89, 92, 95, 98, 102, 105, 108, 111, 115, 118], "structure_before_relaxing_A": {"symbols": ["O", "O", "O", "O", "O", "O", "O", "O", "O", "O", "O", "O", "O", "O", "O", "O", "O", "O", "O", "O", "O", "O", "O", "O", "O", "O", "O", "O", "O", "O", "O", "O", "O", "Ti", "Ti", "Ti", "Ti", "Ti", "Ti", "Ti", "Ti", "Ti", "Ti", "Ti", "Sr", "Sr", "Sr", "Pb", "Pb", "Pb", "Sr", "Sr", "Pb", "Pb", "Pb", "O", "O", "O", "O", "O", "O", "O", "O", "O", "O", "O", "O", "O", "O", "O", "O", "O", "O", "O", "O", "O", "O", "O", "O", "O", "O", "O", "O", "O", "O", "O", "O", "O", "O", "O", "O", "O", "O", "O", "Zr", "Zr", "Zr", "Sn", "Sn", "Sn", "Sn", "Sn", "Sn", "Sn", "Zr", "Zr", "Zr", "Sr", "Sr", "Sr", "Sr", "Sr", "Sr", "Sr", "Sr", "Sr", "Sr", "Sr", "Sr", "Sr"], "cell": [[5.647, 0.0, 0.0], [0.0, 5.647, 0.0], [-0.042539, -0.075686, 48.377698]], "positions": [[1.383169, 1.322066, 48.26502], [1.425708, 1.397752, 7.625002], [1.425708, 1.397752, 15.362682], [4.217748, 1.394196, 7.837929], [4.217748, 1.394196, 15.575609], [1.386713, 4.177118, 48.277449], [1.429252, 4.252804, 7.637431], [1.429252, 4.252804, 15.375111], [4.221292, 4.249248, 7.850358], [4.221292, 4.249248, 15.588038], [0.152898, 0.008282, 1.93442], [0.152898, 0.008282, 9.6721], [0.152898, 0.008282, 17.40978], [2.685787, 2.814445, 1.93442], [2.685787, 2.814445, 9.6721], [2.685787, 2.814445, 17.40978], [1.425708, 1.397752, 3.981518], [1.425708, 1.397752, 11.719198], [1.425708, 1.397752, 19.456878], [4.217748, 1.394196, 3.768591], [4.217748, 1.394196, 11.506271], [4.217748, 1.394196, 19.243951], [1.429252, 4.252804, 3.969089], [1.429252, 4.252804, 11.706769], [1.429252, 4.252804, 19.444449], [4.221292, 4.249248, 3.756162], [4.221292, 4.249248, 11.493842], [4.221292, 4.249248, 19.231522], [5.494102, -0.008282, 5.80326], [5.494102, -0.008282, 13.54094], [2.961213, 2.832555, 5.80326], [2.961213, 2.832555, 13.54094], [2.961213, 2.832555, 21.27862], [-0.0, 0.0, -0.0], [-0.0, 0.0, 7.73768], [-0.0, 0.0, 15.47536], [2.8235, 2.8235, 7.73768], [2.8235, 2.8235, 15.47536], [-0.0, 0.0, 3.86884], [-0.0, 0.0, 11.60652], [-0.0, 0.0, 19.3442], [2.8235, 2.8235, 3.86884], [2.8235, 2.8235, 11.60652], [2.8235, 2.8235, 19.3442], [2.80953, 0.000992, 1.93442], [2.80953, 0.000992, 9.6721], [2.80953, 0.000992, 17.40978], [5.608187, 2.825073, 1.93442], [5.608187, 2.825073, 9.6721], [5.608187, 2.825073, 17.40978], [2.83747, -0.000992, 5.80326], [2.83747, -0.000992, 13.54094], [0.038813, 2.821927, 5.80326], [0.038813, 2.821927, 13.54094], [0.038813, 2.821927, 21.27862], [1.106517, 1.730803, 23.359958], [1.093428, 1.707515, 31.698136], [1.080339, 1.684227, 40.036314], [3.910393, 1.106927, 23.480612], [3.897304, 1.083639, 31.81879], [3.884215, 1.060351, 40.156968], [3.913665, 1.112749, 0.117447], [1.730063, 4.528429, 23.245717], [1.716974, 4.505141, 31.583895], [1.703885, 4.481853, 39.922073], [4.533939, 3.904553, 23.366372], [4.52085, 3.881265, 31.70455], [4.507761, 3.857977, 40.042728], [4.537211, 3.910375, 0.003207], [0.086497, 5.542795, 25.45815], [0.073408, 5.519507, 33.796328], [0.060319, 5.496219, 42.134506], [2.723915, 2.904417, 25.437269], [2.710826, 2.881129, 33.775447], [2.697737, 2.857841, 42.113625], [1.703895, 1.069409, 27.535461], [1.690806, 1.046121, 35.873639], [1.677717, 1.022833, 44.211817], [4.547019, 1.693285, 27.414807], [4.53393, 1.669997, 35.752985], [4.520841, 1.646709, 44.091163], [1.080349, 3.918783, 27.649701], [1.06726, 3.895495, 35.987879], [1.054171, 3.872207, 44.326057], [3.923473, 4.542659, 27.529047], [3.910384, 4.519371, 35.867225], [3.897295, 4.496083, 44.205403], [5.553959, 0.092561, 21.26818], [5.54087, 0.069273, 29.606358], [5.527781, 0.045985, 37.944536], [5.514692, 0.022697, 46.282714], [2.903453, 2.707651, 29.627238], [2.890364, 2.684363, 37.965416], [2.877275, 2.661075, 46.303594], [-0.003272, -0.005822, 23.363165], [-0.016361, -0.02911, 31.701343], [-0.02945, -0.052398, 40.039521], [2.820228, 2.817678, 23.363165], [2.807139, 2.79439, 31.701343], [2.79405, 2.771102, 40.039521], [2.8235, 2.8235, 0.0], [-0.009816, -0.017466, 27.532254], [-0.022905, -0.040754, 35.870432], [-0.035994, -0.064042, 44.20861], [2.813684, 2.806034, 27.532254], [2.800595, 2.782746, 35.870432], [2.787506, 2.759458, 44.20861], [2.801678, -0.030966, 25.454002], [2.788589, 5.592746, 33.79218], [2.7755, 5.569458, 42.130358], [0.008734, 2.831178, 25.441417], [-0.004355, 2.80789, 33.779595], [-0.017444, 2.784602, 42.117773], [2.838778, 0.019322, 21.272328], [2.825689, -0.003966, 29.610506], [2.8126, -0.027254, 37.948684], [2.799511, -0.050542, 46.286862], [5.618633, 2.78089, 29.623091], [5.605544, 2.757602, 37.961269], [5.592455, 2.734314, 46.299447]]}, "structure_after_relaxing_A": {"symbols": ["O", "O", "O", "O", "O", "O", "O", "O", "O", "O", "O", "O", "O", "O", "O", "O", "O", "O", "O", "O", "O", "O", "O", "O", "O", "O", "O", "O", "O", "O", "O", "O", "O", "Ti", "Ti", "Ti", "Ti", "Ti", "Ti", "Ti", "Ti", "Ti", "Ti", "Ti", "Sr", "Sr", "Sr", "Pb", "Pb", "Pb", "Sr", "Sr", "Pb", "Pb", "Pb", "O", "O", "O", "O", "O", "O", "O", "O", "O", "O", "O", "O", "O", "O", "O", "O", "O", "O", "O", "O", "O", "O", "O", "O", "O", "O", "O", "O", "O", "O", "O", "O", "O", "O", "O", "O", "O", "O", "O", "Zr", "Zr", "Zr", "Sn", "Sn", "Sn", "Sn", "Sn", "Sn", "Sn", "Zr", "Zr", "Zr", "Sr", "Sr", "Sr", "Sr", "Sr", "Sr", "Sr", "Sr", "Sr", "Sr", "Sr", "Sr", "Sr"], "cell": [[5.647, 0.0, 0.0], [0.0, 5.647, 0.0], [-0.042539, -0.075686, 48.377698]], "positions": [[1.225433, 1.388472, 48.15375], [1.425708, 1.397752, 7.625002], [1.482467, 1.395219, 15.38158], [4.217748, 1.394196, 7.837929], [4.264121, 1.376718, 15.567797], [1.461653, 4.300811, 48.172218], [1.429252, 4.252804, 7.637431], [1.484101, 4.241187, 15.378545], [4.221292, 4.249248, 7.850358], [4.268446, 4.257897, 15.572249], [0.145728, -0.098983, 1.906748], [0.152898, 0.008282, 9.6721], [0.163295, -0.029014, 17.407617], [2.672788, 2.773083, 1.942908], [2.685787, 2.814445, 9.6721], [2.849636, 2.826422, 17.416664], [1.438923, 1.318209, 3.96527], [1.425708, 1.397752, 11.719198], [1.492218, 1.380999, 19.411491], [4.222697, 1.340788, 3.78641], [4.217748, 1.394196, 11.506271], [4.271509, 1.371722, 19.261427], [1.42356, 4.174828, 3.960996], [1.429252, 4.252804, 11.706769], [1.501125, 4.248172, 19.424409], [4.195577, 4.20217, 3.742624], [4.221292, 4.249248, 11.493842], [4.284036, 4.251598, 19.274965], [5.498049, -0.103068, 5.796946], [5.494102, -0.008282, 13.54094], [2.957823, 2.815717, 5.803097], [2.961213, 2.832555, 13.54094], [3.030247, 2.791559, 21.293873], [9e-05, 0.041422, -0.126711], [0.0, 0.0, 7.73768], [-0.114443, 0.013794, 15.492794], [2.8235, 2.8235, 7.73768], [2.686052, 2.830409, 15.46362], [0.002127, 0.167031, 3.840686], [0.0, 0.0, 11.60652], [-0.103218, 0.03594, 19.336138], [2.830277, 2.927964, 3.871237], [2.8235, 2.8235, 11.60652], [2.65751, 2.833584, 19.357095], [2.803741, 0.054646, 1.933082], [2.80953, 0.000992, 9.6721], [2.721052, 0.01227, 17.405979], [5.648427, 3.07771, 1.946438], [5.608187, 2.825073, 9.6721], [5.375268, 2.880081, 17.411607], [2.842232, 0.062075, 5.812082], [2.83747, -0.000992, 13.54094], [0.031434, 2.993682, 5.817424], [0.038813, 2.821927, 13.54094], [-0.17257, 2.916165, 21.275449], [1.122705, 1.720058, 23.362465], [1.093428, 1.707515, 31.698136], [1.074198, 1.687617, 40.019491], [3.911726, 1.116366, 23.469115], [3.897304, 1.083639, 31.81879], [3.881319, 1.057492, 40.155696], [4.113553, 1.197832, -0.008681], [1.748489, 4.550914, 23.296495], [1.716974, 4.505141, 31.583895], [1.702885, 4.48083, 39.924456], [4.533773, 3.905772, 23.436896], [4.52085, 3.881265, 31.70455], [4.502792, 3.860042, 40.063396], [4.402657, 4.117923, 8.3e-05], [0.081652, 5.574513, 25.473516], [0.073408, 5.519507, 33.796328], [0.093019, 5.524079, 42.138963], [2.714182, 2.877072, 25.45161], [2.710826, 2.881129, 33.775447], [2.674108, 2.81829, 42.11179], [1.703494, 1.070677, 27.556962], [1.690806, 1.046121, 35.873639], [1.673238, 1.019155, 44.282916], [4.547665, 1.698848, 27.435582], [4.53393, 1.669997, 35.752985], [4.525103, 1.641191, 44.103364], [1.078396, 3.92181, 27.652042], [1.06726, 3.895495, 35.987879], [1.052029, 3.866586, 44.328552], [3.922542, 4.544434, 27.526762], [3.910384, 4.519371, 35.867225], [3.896407, 4.495315, 44.147625], [5.562642, -0.038937, 21.280338], [5.535508, 0.064279, 29.611823], [5.527781, 0.045985, 37.944536], [5.457587, -0.069137, 46.312856], [2.902881, 2.714585, 29.633006], [2.890364, 2.684363, 37.965416], [2.943564, 2.729569, 46.276116], [-0.003214, 0.007361, 23.381689], [-0.016361, -0.02911, 31.701343], [-0.029116, -0.050091, 40.042957], [2.808205, 2.828753, 23.379855], [2.807139, 2.79439, 31.701343], [2.790623, 2.768464, 40.037683], [2.824747, 2.81587, -0.077791], [-0.011621, -0.013636, 27.542871], [-0.022905, -0.040754, 35.870432], [-0.038605, -0.069204, 44.218981], [2.812533, 2.807787, 27.542276], [2.800595, 2.782746, 35.870432], [2.79033, 2.75635, 44.198761], [2.804003, -0.016996, 25.462183], [2.788589, 5.592746, 33.79218], [2.764073, 5.577555, 42.132102], [0.015624, 2.828817, 25.464515], [-0.004355, 2.80789, 33.779595], [-0.019677, 2.782788, 42.124039], [2.785024, 0.042764, 21.249121], [2.828784, -0.003993, 29.616156], [2.8126, -0.027254, 37.948684], [2.792443, -0.082137, 46.327827], [5.619769, 2.783227, 29.628249], [5.605544, 2.757602, 37.961269], [5.590998, 2.767527, 46.34048]]}}, "run_times": ["r²SCAN relaxation of a strained layer in the DFT code, 4 runs (20 atoms): 43 to 93 s each on 16 vCPUs (AMD EPYC, Intel Xeon).", "r²SCAN bands and permittivity of a strained layer in the DFT code, 2 runs (20 atoms): 78 to 127 s each on 16 vCPUs (AMD EPYC, Intel Xeon).", "r²SCAN, HSE06, dielectric-dependent hybrid and spin–orbit levels of a strained layer in the DFT code, 2 runs (20 atoms): 135 to 287 s each on 16 vCPUs (AMD EPYC).", "r²SCAN relaxation of the superlattice (120 atoms): 495 s on 16 vCPUs (Intel Xeon)."]}